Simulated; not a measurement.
{"formula": "CsMgBr3", "space_group": "P6_3/mmc", "property": "phonon spectrum", "method": {"name": "harmonic phonons by finite displacements in r²SCAN+rVV10", "program": "The DFT code for the forces and phonopy 4.13 for the interpolation, with our own scripts for the force constants and sums", "known_error": "In our tests of r²SCAN on insulators without moments, the highest optical frequency at Γ, without any longitudinal shift, was typically 1.3% from the measured one (91 crystals) and the entropy at 298 K 1.2% (62), with nine in ten within about 6 and 4%, but one soft polar mode was 30% too low."}, "notes": ["The force constants are from frozen waves at 6 distinct wavevectors, on a superlattice that is at least 15 Å across.", "The LO–TO splitting is from Born charges and ε∞ found by perturbation theory with r²SCAN.", "The sums over the modes are given whether or not the crystal survives to each temperature, and leave out anharmonicity and thermal expansion.", "An instability between the calculated wavevectors could be missed, as could a weak one to a uniform strain.", "The Debye temperature is that of a Debye spectrum with the same mean frequency, and can lie far from the usual one, which rests on the sound waves.", "The dispersion's lines are in the reciprocal axes of the conventional cell, and run from Γ up to the wave that doubles the primitive cell. A point with * is interpolated, which is least sure for the lowest branches, and can make a real mode imaginary. At ζ = 0 the longitudinal modes have their shift for that direction.", "The remaining notes are on the crystal's structure and ground state.", "The gap of a halide in r²SCAN+rVV10 is typically 25 to 35% too narrow, by our tests."], "caution": "The crystal's structure or ground state is in some doubt; see the notes after the results.", "values": {"has_imaginary_modes": false, "highest_frequency_cm-1": 336, "optical_frequencies_at_gamma_cm-1": [38, 41, 44, 48, 48, 61, 61, 72, 79, 79, 86, 86, 94, 94, 108, 108, 118, 118, 133, 142, 160, 188, 188, 208, 265, 265, 336], "frequencies_at_zone_boundary_cm-1": {"M": [17, 32, 34, 37, 40, 52, 58, 58, 59, 64, 79, 80, 81, 87, 93, 94, 95, 104, 110, 115, 129, 133, 136, 156, 188, 188, 208, 265, 293, 325], "A": [33, 33, 33, 33, 41, 41, 60, 60, 60, 60, 60, 60, 94, 94, 95, 95, 95, 95, 112, 112, 112, 112, 155, 155, 227, 227, 227, 227, 303, 303], "L": [36, 36, 42, 42, 55, 55, 55, 55, 62, 62, 72, 72, 92, 92, 95, 95, 103, 103, 109, 109, 113, 113, 150, 150, 226, 226, 235, 235, 283, 283]}, "dispersion_cm-1": {"(ζ, 0, 0)": {"ζ = 0": [0, 0, 0, 38, 41, 44, 48, 48, 61, 72, 76, 79, 79, 86, 86, 94, 94, 108, 110, 118, 118, 133, 142, 160, 188, 188, 208, 265, 298, 336], "ζ = 1/4*": [11, 20, 36, 37, 38, 44, 50, 50, 62, 73, 75, 79, 80, 87, 90, 94, 94, 106, 110, 116, 122, 133, 140, 158, 188, 188, 208, 265, 296, 330], "ζ = 1/2": [17, 32, 34, 37, 40, 52, 58, 58, 59, 64, 79, 80, 81, 87, 93, 94, 95, 104, 110, 115, 129, 133, 136, 156, 188, 188, 208, 265, 293, 325]}, "(ζ, ζ, 0)": {"ζ = 0": [0, 0, 0, 38, 41, 44, 48, 48, 61, 72, 76, 79, 79, 86, 86, 94, 94, 108, 110, 118, 118, 133, 142, 160, 188, 188, 208, 265, 298, 336], "ζ = 1/3*": [18, 35, 35, 40, 46, 46, 60, 60, 61, 62, 80, 80, 80, 90, 90, 95, 95, 106, 106, 123, 123, 133, 135, 155, 188, 188, 208, 280, 280, 323], "ζ = 1/2": [17, 32, 34, 37, 40, 52, 58, 58, 59, 64, 79, 80, 81, 87, 93, 94, 95, 104, 110, 115, 129, 133, 136, 156, 188, 188, 208, 265, 293, 325]}, "(0, 0, ζ)": {"ζ = 0": [0, 0, 0, 38, 44, 48, 48, 53, 61, 61, 72, 79, 79, 86, 86, 94, 94, 108, 108, 118, 118, 133, 142, 160, 188, 188, 265, 265, 271, 336], "ζ = 1/4": [14, 14, 36, 39, 45, 45, 49, 60, 60, 62, 69, 71, 71, 84, 84, 105, 105, 110, 110, 111, 111, 120, 149, 159, 200, 200, 254, 254, 280, 326], "ζ = 1/2": [33, 33, 33, 33, 41, 41, 60, 60, 60, 60, 60, 60, 94, 94, 95, 95, 95, 95, 112, 112, 112, 112, 155, 155, 227, 227, 227, 227, 303, 303]}}, "density_of_states": {"bin_width_cm-1": 20, "percent_of_modes": [1, 10, 16, 14, 11, 18, 3, 6, 0, 3, 3, 3, 3, 3, 2, 1, 1]}, "mean_frequency_cm-1": 114, "mean_frequency_by_element_cm-1": {"Cs": 48, "Mg": 229, "Br": 98}, "debye_temperature_of_the_mean_frequency_K": 219, "widest_gap_cm-1": 28, "branch_groups": [{"branches": 24, "range_cm-1": [0, 160], "kinetic_energy_percent": {"Br": 72, "Cs": 25}}, {"branches": 6, "range_cm-1": [188, 336], "kinetic_energy_percent": {"Mg": 88, "Br": 11}}], "zero_point_energy_meV_per_atom": 21.2, "vibrational_free_energy_meV_per_atom": {"50 K": 19, "100 K": 11, "200 K": -19, "298 K": -61, "600 K": -233, "1000 K": -521}, "vibrational_entropy_J_per_K_mol_atoms": {"50 K": 9.6, "100 K": 21.1, "200 K": 36.0, "298 K": 45.5, "600 K": 62.6, "1000 K": 75.3}, "isochoric_heat_capacity_J_per_K_mol_atoms": {"50 K": 13.2, "100 K": 19.5, "200 K": 23.2, "298 K": 24.1, "600 K": 24.7, "1000 K": 24.9}, "isochoric_specific_heat_at_298_K_J_per_g_K": 0.303, "mean_on_site_force_constant_N_per_m": {"Cs": 20, "Mg": 82, "Br": 54}, "rms_displacement_along_one_axis_at_298_K_Å": {"Cs": 0.18, "Mg": 0.14, "Br": 0.148}, "rms_displacement_along_one_axis_at_0_K_Å": {"Cs": 0.054, "Mg": 0.062, "Br": 0.052}, "rms_displacement_by_axis_at_298_K_Å": {"Cs": {"c": 0.21, "perpendicular to c": 0.163}, "Mg": {"c": 0.133, "perpendicular to c": 0.144}, "Br": {"c": 0.154, "perpendicular to c": 0.145}}}, "structure": {"cell": {"a": 7.551, "c": 6.447}, "sites": [["Cs", "2c", "1/3", "2/3", 0.25], ["Mg", "2a", 0, 0, 0], ["Br", "6h", 0.8379, 0.6758, 0.25]], "relaxed_in": "r²SCAN+rVV10", "starting_structure": "a calculated one from the Materials Project"}, "ground_state": {"method": "r²SCAN+rVV10", "program": "dft", "energy_above_hull_meV_per_atom": 0, "magnetic_order": "none"}, "notes_on_the_results": {"notes": ["The optical frequencies at Γ are without the shift of the longitudinal modes, which takes none above the highest.", "The zone's boundary is listed only where a wave doubles the cell. The softest mode there has 85% of its kinetic energy on Br, and moves the atoms mostly along c.", "The remaining notes are on the crystal's structure and ground state.", "Learned potentials relaxed some other structures of this formula and put them higher, and DFT didn't calculate them, so one may still be lower."]}, "run_times": {"this_property": ["r²SCAN+rVV10 single point, 7 runs (10 atoms, 48 k-points): 10 to 20 s each on 4 vCPUs (AMD EPYC), summing to 2.1 min.", "r²SCAN+rVV10 single point, 20 runs: from 11 s (20 atoms, 24 k-points) to 28 s (40 atoms, 12 k-points) on 16 vCPUs (AMD EPYC), summing to 5.3 min.", "r²SCAN DFPT permittivity and Born charges with their ground state (10 atoms, 36 k-points, further k-points of its own for the field's response): 32 s on 4 vCPUs (AMD EPYC).", "phonopy, phonon spectrum and thermal properties from given force constants (10 atoms): 2 s on 4 vCPUs (AMD EPYC).", "phonopy, phonon density of states from given force constants (10 atoms): 2 s on 4 vCPUs (AMD EPYC).", "phonopy, phonon dispersion from given force constants (10 atoms): 2 s on 4 vCPUs (AMD EPYC).", "Together these used 96 vCPU-minutes."]}}